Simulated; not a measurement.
{"title": "PCl₂* → PCl* + Cl*, at the two atoms of one dimer (Ge–PCl₂ and Ge–Cl) on Si(001)-2×1, with its top layer of Ge", "sort": "decomposition of an adsorbed fragment", "process": "epitaxy on Si from the vapour, or its doping, pretreatment or contamination", "equation": "PCl₂* → PCl* + Cl*", "surface": "Si(001)-2×1, with its top layer of Ge: rows of dimers, eight to a cell. It is clean but for the reacting site. The site is the two atoms of one dimer (Ge and Ge), of which the first bears PCl₂ and the second Cl. In the equation, * marks a group on the surface.", "series": [{"series": "decomposition of an adsorbed fragment, as the reaction changes (crystal: Si; face: (001)-2×1; cover of the other sites: none; site: the two atoms of one dimer; other atom's group: Cl; top layers: with its top layer of Ge)", "what_changes": "the reaction", "here": "PCl₂* → PCl* + Cl*, at the two atoms of one dimer (Ge–PCl₂ and Ge–Cl)"}, {"series": "decomposition of an adsorbed fragment, as the top layers change (reaction: PCl₂* → PCl* + Cl*; crystal: Si; face: (001)-2×1; cover of the other sites: none; site: the two atoms of one dimer; other atom's group: Cl)", "what_changes": "the top layers", "here": "with its top layer of Ge, at the two atoms of one dimer (Ge–PCl₂ and Ge–Cl)"}], "method": {"slab": "The slab has 7 atomic layers, and was built at the bulk's r²SCAN+rVV10 lattice constants. Its lowest two layers are held, as is the underside's ending of H. The top's reconstruction and cover were chosen, and weren't tested against others. For this record DFT relaxed all but the 64 held atoms of the slab's 148 (Ge₁₆Si₉₆PH₃₂Cl₃), in a periodic cell of 15.37 by 15.37 Å at 90° (2.36 nm²) that is 25 Å high. Any DFT that went into making the slab beforehand, as for its lattice constants, was done in our DFT code, another plane-wave PAW code.", "dft": "Plane-wave PAW DFT in VASP 6.6.1, with a cutoff of 500 eV, the single k-point (0.25, 0.25), Gaussian smearing of 0.02 eV and a dipole correction. The PAW datasets are VASP's Cl_h, Ge_d, H_GW, P_h and Si, whose projectors are applied in real space on slabs. Structures were converged on r²SCAN+rVV10's own forces, to 0.03 eV/Å unless a doubt says otherwise, by our optimiser, in which a learned potential only chooses the next point, or for some of this step's minima by a preconditioned L-BFGS on DFT's forces alone. Each energy is then a single point from a fresh start, with its total moment held at a whole number. Where a closed shell on a slab had orbitals that polarise easily, or a narrow gap, a start with opposed moments was tried too, and a triplet if that won, if the gap was narrow or, in r²SCAN+rVV10, if one atom had filled and empty levels close together. A molecule with a small gap was tried at other total moments. Other methods began from r²SCAN+rVV10's moments, and on a slab kept an open shell's total. The lowest state is given, and that search can miss a lower one. The values in HSE06-D3(BJ), rev-vdW-DF2 and RPBE are such single points on r²SCAN+rVV10's structures, and not those methods' own minima or saddles. RPBE has no dispersion term, so can put a state that dispersion binds, as it does a large adsorbed molecule, far too high. Short launches in RPBE start each run, seed its spins, and print the charges of r²SCAN+rVV10's orbitals, which they then hold still. Their energies and forces, of which VASP can warn, aren't used.", "search": "Paths were searched with the potential PET-MAD (PET-MAD-S 1.6, learned from r²SCAN without spin), with D3(BJ) added. From 16 choices of reacting atoms it relaxed 112 poses with the bonds half made, tried to climb from 16 of them to saddles, and drove the bonds from 10 other starts, and found 5 paths, repeats included. The choices were of these sorts: the group's Cl moves to a surface Ge atom that is two bonds from its site, and its P atom bonds to a surface Ge atom that is bonded to its site; the group's Cl moves to a surface Ge atom that is two bonds from its site, and its P atom bonds to a surface Ge atom that is two bonds from its site; the group's Cl moves to a surface Ge atom that is two bonds from its site, and its P atom bonds to a surface Ge atom that is three or more bonds from its site; the group's Cl moves to a surface Ge atom that is three or more bonds from its site, and its P atom bonds to a surface Ge atom that is bonded to its site; the group's Cl moves to a surface Ge atom that is three or more bonds from its site, and its P atom bonds to a surface Ge atom that is two bonds from its site; the group's Cl moves to a surface Ge atom that is three or more bonds from its site, and its P atom bonds to a surface Ge atom that is three or more bonds from its site. 2 of the lowest paths were then tried in DFT. The record gives one that runs downhill from the gas if there is one, and otherwise the lowest, preferring those without side reactions. Each saddle has a negative curvature in DFT, and was followed down on both sides. A lower path, or another reaction altogether, may exist.", "zero_point_terms": "They are harmonic, from the vibrations of 12 atoms at and around the reacting bonds, with all the others held. Each is for r²SCAN+rVV10's own states, and needn't suit a method whose value is between others. DFT's are from central differences of 0.03 Å, which soften the turning of an X–H, so that a free H₂'s or HF's reads up to about 200i cm⁻¹. "}, "known_errors": ["This sort of step missed our check against measurements. Against a barrier that we estimated from the measured lifetime of SiH₃ on Si(001) and an assumed prefactor, with zero-point terms added and the lowest of our mechanisms, r²SCAN+rVV10 was 0.34 eV too low (36% of its size). On the same structures the error was 0.34 eV (37%) in HSE06-D3(BJ), 0.53 eV (56%) in rev-vdW-DF2, 0.40 eV (43%) in RPBE. These checks, and any counts of repeated searches, are from calculations in our DFT code, another code. On our DFT code's structures for 81 cases, VASP's barriers and energies differed from that code's by a mean 0.016 eV in r²SCAN+rVV10 (1.4% of their mean size), by 0.009 eV or less in HSE06-D3(BJ) and RPBE (under 1%), and by 0.031 eV in rev-vdW-DF2 (3%). In the 38 quickest of 64 cases that were repeated whole, r²SCAN+rVV10's values differed by a median 0.013 eV (1%). But three of those searches ended with another path or site, and had values up to fourfold, or 1.5 eV, apart.", "In 94 random steps of this kind, a second search with two to four times the tries found a path more than 0.1 eV lower, or one with no barrier, in 6, where barriers averaged 1.0 eV. Six slower ones hadn't ended, and neither search can find a mechanism that wasn't among its routes.", "In our DFT code, a finer k-mesh moved barriers and reaction energies by under 0.01 eV on average (under 1%), and by 0.17 eV at most.", "Energies are electronic ones, extrapolated to no smearing, with no zero-point, thermal or entropy terms and no spin–orbit coupling. They hold for this slab and coverage, and the slab's size wasn't varied for this case."], "doubts": ["Some of these results are doubtful; see the notes after them."], "reacting_bonds": {"site_and_mechanism": "the group's Cl moves to a surface Ge atom that is two bonds from its site, and its P atom bonds to a surface Ge atom that is two bonds from its site", "bonds_to_form": ["Cl148–Ge7", "P146–Ge15"], "bonds_to_break": ["P146–Cl148"]}, "outcome": "Two saddles were found on the path.", "values": [{"quantity": "barrier", "definition": "The energy of saddle 1 less that of the surface before the step. It's the path's largest rise from a minimum to a later saddle. In rev-vdW-DF2, another of the path's saddles or minima gives a larger value, which is the one given.", "eV": {"r²SCAN+rVV10": 0.45, "HSE06-D3(BJ)": 0.68, "rev-vdW-DF2": 0.42, "RPBE": 0.38}, "agreement": "The slab's 3 methods with dispersion span 0.26 eV, or 58% of r²SCAN+rVV10's value.", "zero_point_term_to_add_eV": {"r²SCAN+rVV10": -0.03}}, {"quantity": "reverse barrier", "definition": "The energy of saddle 1 less that of the path's end. It's the largest such rise on the way back from the path's end. In rev-vdW-DF2, another of the path's saddles or minima gives a larger value, which is the one given.", "eV": {"r²SCAN+rVV10": 0.52, "HSE06-D3(BJ)": 0.67, "rev-vdW-DF2": 0.2, "RPBE": 0.18}, "agreement": "The slab's 3 methods with dispersion span 0.47 eV, or 90% of r²SCAN+rVV10's value.", "zero_point_term_to_add_eV": {"r²SCAN+rVV10": -0.03}}, {"quantity": "reaction energy", "definition": "The energy of the path's end less that of the surface before the step. It's negative where the step releases energy. The product is the minimum in which this path ends, relaxed again from a start with unpaired spins, and may not be the lowest.", "eV": {"r²SCAN+rVV10": -0.08, "HSE06-D3(BJ)": 0.0, "RPBE": 0.2}, "zero_point_term_to_add_eV": {"r²SCAN+rVV10": 0.01}}, {"quantity": "reaction energy to the lowest product found", "definition": "The same equation's energy, to the lowest product of a separate search over sites and conformers, which was built by rule and relaxed by DFT. No path to that product was calculated. This case's series take this value. Its route or site, before it relaxed: the group's P atom bridges to a Ge atom of the next dimer along the row, and what it loses takes that dimer's other atom. In it Ge15 is bonded to Si27, P146, Si31 and Ge16; Ge16 is bonded to Cl147, Si28, Si32 and Ge15; P146 is bonded to Cl148, Ge11 and Ge15; Cl147 is bonded to Ge16.", "eV": {"r²SCAN+rVV10": -0.42, "HSE06-D3(BJ)": -0.39, "rev-vdW-DF2": -0.28, "RPBE": -0.43}, "agreement": "The slab's 3 methods with dispersion agree on the sign, and span 0.14 eV, or 33% of r²SCAN+rVV10's value. RPBE, without dispersion, has the same sign as r²SCAN+rVV10."}], "rate_constants": {"about": "log₁₀ of rates in s⁻¹ over one saddle at one site, by harmonic transition-state theory. Each takes its method's energies, and r²SCAN+rVV10's quantum vibrations of the atoms that the zero-point terms cover, with those under 50 cm⁻¹ raised to that. The spread is that of the methods with dispersion. It isn't the whole error, since tunnelling, other paths, anharmonic motion and the other atoms' entropy are left out. None is given where a barrier is too low for the theory, or from a molecule that the method binds by under 3kT. They haven't been checked against measurements, and aren't rates of growth or etching.", "tables": [{"of": "From the surface before the step over saddle 1. In rev-vdW-DF2 another saddle or minimum gives a larger rise, so there the step is probably slower.", "rates": [{"celsius": 400, "log10_per_second": {"r²SCAN+rVV10": 9.6, "HSE06-D3(BJ)": 7.8, "rev-vdW-DF2": 10.4, "RPBE": 10.0}, "spread_in_decades": 2.6}, {"celsius": 600, "log10_per_second": {"r²SCAN+rVV10": 10.3, "HSE06-D3(BJ)": 9.0, "rev-vdW-DF2": 11.0, "RPBE": 10.7}, "spread_in_decades": 2.0}, {"celsius": 800, "log10_per_second": {"r²SCAN+rVV10": 10.8, "HSE06-D3(BJ)": 9.7, "rev-vdW-DF2": 11.3, "RPBE": 11.1}, "spread_in_decades": 1.6}, {"celsius": 1000, "log10_per_second": {"r²SCAN+rVV10": 11.1, "HSE06-D3(BJ)": 10.2, "rev-vdW-DF2": 11.6, "RPBE": 11.4}, "spread_in_decades": 1.4}]}, {"of": "Backwards from the path's end over saddle 1. In rev-vdW-DF2 another saddle or minimum gives a larger rise, so there the step is probably slower.", "rates": [{"celsius": 400, "log10_per_second": {"r²SCAN+rVV10": 9.3, "HSE06-D3(BJ)": 8.2, "rev-vdW-DF2": null, "RPBE": 11.8}}, {"celsius": 600, "log10_per_second": {"r²SCAN+rVV10": 10.2, "HSE06-D3(BJ)": 9.3, "rev-vdW-DF2": null, "RPBE": 12.2}}, {"celsius": 800, "log10_per_second": {"r²SCAN+rVV10": 10.7, "HSE06-D3(BJ)": 10.0, "rev-vdW-DF2": null, "RPBE": 12.3}}, {"celsius": 1000, "log10_per_second": {"r²SCAN+rVV10": 11.1, "HSE06-D3(BJ)": 10.5, "rev-vdW-DF2": null, "RPBE": 12.5}}]}]}, "notes": ["HSE06-D3(BJ)'s values, and any that build on them, are less sure for saddle 1, where r²SCAN+rVV10's gap is under 0.3 eV, since exact exchange on so few k-points can open a false gap.", "HSE06-D3(BJ)'s exact exchange is on VASP's coarser grid (PRECFOCK = Fast). "], "states": {"about": "All of these are r²SCAN+rVV10's, unless a key names another method. An atom's number is its place in the cell, and a bonded neighbour is any atom within about 1.3 times the sum of the covalent radii, which at a saddle can be a mere contact. Energies count from the surface before the step, with any arriving gas far away. An imaginary wavenumber is from DFT's curvature along a direction that the optimiser's model gave, so its size is roughly a lower limit. An atom's moment is that within its Voronoi cell. A slab's gap and edges are those of the whole thin slab at its k-points, surface states and underside included, so they aren't the material's own. Those points omit Γ, so they can overstate even the slab's gap, and serve only to compare states. The dipole is the whole cell's, and is positive where its positive end is on top. Bader's charges are left out where their basins were doubtful, and on a slab with covalent bonds between like atoms, where their signs can mislead. Hirshfeld's are on another scale, and are usually several times smaller. ", "in_order": [{"state": "the surface before the step", "is": "a minimum", "energy_eV": 0.0, "lengths_Å": {"Cl148–Ge7": 5.5, "P146–Ge15": 4.56, "P146–Cl148": 2.08}, "bonded_neighbours_Å": {"Ge7": "Si19 2.37, Si23 2.37, Ge8 2.51", "Ge15": "Si27 2.37, Si31 2.38, Ge16 2.52", "P146": "Cl147 2.07, Cl148 2.08, Ge11 2.37", "Cl148": "P146 2.08"}, "hirshfeld_charges_e": {"Ge7": 0.11, "Ge15": 0.1, "P146": 0.16, "Cl148": -0.06}, "gap_eV": {"r²SCAN+rVV10": 0.94, "HSE06-D3(BJ)": 1.33}, "band_edges_from_the_vacuum_eV": {"r²SCAN+rVV10": {"highest_filled": -5.51, "lowest_empty": -4.57}, "HSE06-D3(BJ)": {"highest_filled": -5.66, "lowest_empty": -4.33}}, "dipole_e_Å": -0.27}, {"state": "the path's start", "is": "a minimum", "energy_eV": 0.0, "lengths_Å": {"Cl148–Ge7": 3.29, "P146–Ge15": 4.91, "P146–Cl148": 2.07}}, {"state": "saddle 1", "is": "a saddle", "energy_eV": 0.45, "lengths_Å": {"Cl148–Ge7": 2.27, "P146–Ge15": 5.11, "P146–Cl148": 2.85}, "angles_deg": {"P146–Cl148–Ge7": 106, "Cl148–P146–Ge15": 145}, "bonded_neighbours_Å": {"Ge7": "Cl148 2.27, Si23 2.40, Si19 2.45, Ge8 2.56", "Ge15": "Si31 2.39, Si27 2.40, Ge16 2.50", "P146": "Cl147 2.05, Ge11 2.30", "Cl148": "Ge7 2.27"}, "hirshfeld_charges_e": {"Ge7": 0.08, "Ge15": 0.11, "P146": 0.14, "Cl148": -0.11}, "moments_muB": {"cell": 0.0, "P146": 0.35}, "gap_eV": {"r²SCAN+rVV10": 0.22, "HSE06-D3(BJ)": 0.38}, "dipole_e_Å": -0.34}, {"state": "intermediate 1", "is": "a minimum", "energy_eV": 0.05, "lengths_Å": {"Cl148–Ge7": 2.19, "P146–Ge15": 4.72, "P146–Cl148": 3.89}}, {"state": "saddle 2", "is": "a saddle", "lengths_Å": {"Cl148–Ge7": 2.19, "P146–Ge15": 3.36, "P146–Cl148": 5.14}, "angles_deg": {"P146–Cl148–Ge7": 89, "Cl148–P146–Ge15": 141}, "bonded_neighbours_Å": {"Ge7": "Cl148 2.19, Si23 2.38, Si19 2.39, Ge8 2.52", "Ge15": "Si27 2.37, Si31 2.39, Ge16 2.54", "P146": "Cl147 2.06, Ge11 2.33", "Cl148": "Ge7 2.19"}, "hirshfeld_charges_e": {"Ge7": 0.1, "Ge15": 0.09, "P146": 0.08, "Cl148": -0.16}, "moments_muB": {"cell": 0.0, "P146": 0.66, "Ge8": -0.57}, "gap_eV": {"r²SCAN+rVV10": 0.8, "HSE06-D3(BJ)": 1.19}, "dipole_e_Å": -0.45}, {"state": "the path's end", "is": "a minimum", "energy_eV": -0.08, "lengths_Å": {"Cl148–Ge7": 2.18, "P146–Ge15": 2.5, "P146–Cl148": 5.78}, "bonded_neighbours_Å": {"Ge7": "Cl148 2.18, Si23 2.40, Si19 2.40, Ge8 2.52", "Ge15": "Si27 2.36, Si31 2.48, P146 2.50, Ge16 2.52", "P146": "Cl147 2.08, Ge11 2.46, Ge15 2.50", "Cl148": "Ge7 2.18"}, "hirshfeld_charges_e": {"Ge7": 0.1, "Ge15": 0.02, "P146": 0.07, "Cl148": -0.16}, "moments_muB": {"cell": 0.0, "Ge8": 0.57, "Ge16": -0.56}, "gap_eV": {"r²SCAN+rVV10": 0.74, "HSE06-D3(BJ)": 1.09}, "dipole_e_Å": -0.47}]}, "structures": {"about": "Positions in Å of the reacting groups and the atoms that hold them, with the vacuum along +z. The slab is periodic in its plane, so two bonded atoms may be printed a cell apart. The minima and saddles are r²SCAN+rVV10's.", "the path's start": "Ge7 8.67 3.82 14.68; Ge8 11.08 3.86 15.44; Ge11 8.44 7.66 14.94; Ge15 8.70 11.59 14.66; Ge16 11.08 11.53 15.43; Si19 7.76 1.80 13.82; Si23 7.76 5.76 13.67; Si27 7.76 9.61 13.74; Si31 7.76 13.58 13.80; P146 7.62 7.50 17.16; Cl147 5.59 7.52 16.72; Cl148 7.97 5.47 17.44", "saddle 1": "Ge7 8.56 3.88 14.94; Ge8 11.07 3.86 15.45; Ge11 8.45 7.62 15.00; Ge15 8.70 11.58 14.66; Ge16 11.08 11.52 15.44; Si19 7.77 1.85 13.82; Si23 7.82 5.73 13.61; Si27 7.75 9.58 13.75; Si31 7.76 13.60 13.80; P146 7.60 7.23 17.10; Cl147 5.61 7.64 16.76; Cl148 7.44 4.39 16.85", "saddle 2": "Ge7 8.32 3.79 14.96; Ge8 10.83 3.84 15.06; Ge11 8.42 7.73 14.96; Ge15 8.63 11.49 14.73; Ge16 11.07 11.49 15.44; Si19 7.76 1.78 13.80; Si23 7.74 5.77 13.77; Si27 7.79 9.59 13.59; Si31 7.75 13.54 13.86; P146 7.78 8.99 16.80; Cl147 5.73 8.80 16.74; Cl148 7.47 3.87 16.98", "the path's end": "Ge7 8.30 3.82 15.00; Ge8 10.82 3.85 15.07; Ge11 8.37 7.93 15.02; Ge15 8.30 11.30 15.02; Ge16 10.81 11.45 15.00; Si19 7.75 1.79 13.82; Si23 7.72 5.86 13.88; Si27 7.83 9.61 13.43; Si31 7.74 13.46 13.95; P146 7.91 9.58 16.79; Cl147 5.83 9.49 16.75; Cl148 7.49 3.81 17.03"}, "notes_on_the_results": {"doubts": ["A further relaxation, which began with an unpaired electron on each lone dangling bond, lowered the path's end by 0.12 eV in r²SCAN+rVV10, and the values use that form. The way to it wasn't calculated, and any other state with two such bonds may be too high by about as much."]}, "run_times": ["relaxations with the learned potential PET-MAD and D3(BJ) (148 atoms): 73 s on 8 vCPUs (AMD EPYC).", "r²SCAN+rVV10 relaxation in VASP, with the learned potential PET-MAD choosing the steps, 5 runs (148 to 150 atoms): 766 to 5,804 s each on 32 vCPUs (AMD EPYC, Intel Xeon).", "r²SCAN+rVV10 single point in VASP, after a rough start in RPBE, 17 runs (148 atoms): 1,472 to 6,800 s each on 32 vCPUs (AMD EPYC, Intel Xeon).", "search for the step's paths with the learned potential PET-MAD and D3(BJ) (148 atoms): 4,823 s on 16 vCPUs (AMD EPYC).", "r²SCAN+rVV10 search for saddles and their ends in VASP, with the learned potential PET-MAD choosing the steps, 2 runs (148 atoms): 47,873 to 87,572 s each on 32 vCPUs (AMD EPYC, Intel Xeon).", "rev-vdW-DF2 single point in VASP, after a rough start in RPBE, 2 runs (148 atoms): 612 to 866 s each on 16 vCPUs (AMD EPYC, Intel Xeon).", "RPBE single point in VASP, after a rough start in RPBE, 2 runs (148 atoms): 361 to 585 s each on 16 vCPUs (Intel Xeon).", "HSE06-D3(BJ) single point in VASP, after a rough start in RPBE, 5 runs (148 atoms): 2,455 to 25,873 s each on 32 vCPUs (AMD EPYC, Intel Xeon).", "rev-vdW-DF2 single point in VASP, after a rough start in RPBE, 3 runs (148 atoms): 710 to 3,728 s each on 32 vCPUs (Intel Xeon).", "RPBE single point in VASP, after a rough start in RPBE, 3 runs (148 atoms): 517 to 2,475 s each on 32 vCPUs (AMD EPYC, Intel Xeon).", "r²SCAN+rVV10 force constants by finite differences in VASP, 4 runs (148 atoms): 15,727 to 30,766 s each on 32 vCPUs (AMD EPYC, Intel Xeon).", "search for the lowest product with the learned potential PET-MAD and D3(BJ) (148 atoms): 788 s on 16 vCPUs (AMD EPYC 9755).", "r²SCAN+rVV10 relaxation in VASP, by a preconditioned L-BFGS, 5 runs (148 atoms): 985 to 4,631 s each on 32 vCPUs (AMD EPYC, Intel Xeon)."]}